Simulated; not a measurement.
{"film": "amorphous GeSe", "guest": "In", "charge": "+1", "method": "Plane-wave PAW DFT in our DFT code, at Γ, in fixed periodic cells with one added atom of the guest. Many starts were proposed by a learned potential, and r²SCAN found every structure here, with a cutoff of 330 eV, coarse grids and a held total spin. Energies are single points at those structures, with a free spin and the program's search for lower electronic states, in r²SCAN, r²SCAN+rVV10 and PBEsol at 570 eV, and in HSE06 and DD-PBE0 at 510 eV. (The cutoffs are smooth, and the program's warnings quote their upper ends, 10% higher.) Another method may prefer another site, spin or path than r²SCAN's. DD-PBE0 is PBE0 with 1/ε∞ of exact exchange, here 0.11. A full shell with a wide gap was tested for a magnetic state only in r²SCAN. There is no spin–orbit coupling, and no thermal or zero-point term. A cell's highest filled and lowest empty Kohn–Sham levels are given where they lie at the guest, shifted for its images, which can put them outside the gap.", "cells": "The film is modelled by 6 periodic cells, with no surface, which were chosen from 10 for a low energy and a wide gap. First a learned NEP potential quenched them from the melt at a median rate of about 0.5 K/ps under 0.3 GPa, and the learned PET-MAD-S 1.6 annealed those. r²SCAN, in an earlier build of our DFT code, then aged each by keeping whichever of over 100 local disturbances lowered it, and r²SCAN+rVV10 relaxed it to zero stress. This record uses 2 of them.", "check_against_measurements": "This film and charge haven't been checked. In the method's main check, which it missed, singly charged ions' barriers in SiO₂ and As₂Se₃ were about a quarter too low. Six looser comparisons were from 56% too low to 31% too high, and four disputed or doubtful measurements were missed by factors of 2 to 9.", "known_errors": "Cells' barriers scatter by a median 21% of their mean. A missed chain leaves a barrier too high, and a missed site too low. Searched twice as hard from another seed, 11 barriers under 2.8 eV moved by a mean of 7% (37% at worst). Higher ones are usually too high: 11 moved by a mean of 12% (39% at worst), mostly downwards. The RPA, at r²SCAN's structures, differed from 113 full shells' barriers by a mean of 4%, and VASP's r²SCAN from 14 barriers by 1%. In cells four times as large, 9 barriers at charge +1 moved by a mean of 1.4%, and 3 other saddles weren't found again. Real films have rarer and deeper traps, and other defects, than a few small cells do.", "film_alone": {"atoms_in_a_cell": {"Ge": 52, "Se": 52}, "density_g_per_cm3": 4.72, "r²SCAN_permittivity_at_Γ_as_a_median_of_three_cells": {"static": 15.19, "optical": 8.98}, "gap_at_Γ_eV": {"r²SCAN": 0.98, "r²SCAN+rVV10": 0.97, "PBEsol": 0.78, "HSE06": 1.33, "DD-PBE0": 1.3}}, "definitions": "A cell's barrier is the highest top on the lowest chain of hops found that takes the guest from its lowest site to a site at least 10 Å away, and counts from the lowest site. The search, in r²SCAN, pulled the guest from the low sites in many directions, ran elastic bands between some of them, converged the saddles that mattered, and relaxed to both sides of each. The other methods were run only at the first site and r²SCAN's one or two highest tops, so they can miss their own highest. It's that atom's own barrier, with no field and no other defect. The charge is the whole cell's, and the barrier has no correction for its images. The film's strain energy is that of its atoms as they stand, with the guest taken away, over the untouched film. Its lasting change compares the last site with the first, each emptied and relaxed. Two of the film's atoms count as bonded up to 0.33 Å over their covalent radii's sum, unless both are Si, Ge, B or P and they share two or more N, O or C neighbours. A bond is listed as broken or made only if their distance also changes by over 0.5 Å, and a metal's contacts with metals, Si or Ge aren't listed.", "this_charge's_mean_energy_over_the_stablest_at_mid-gap_eV": {"r²SCAN": 0.0, "HSE06": 0.0}, "mean_barrier_eV": {"r²SCAN": 1.06, "r²SCAN+rVV10": 1.04, "PBEsol": 0.97, "HSE06": 1.08, "DD-PBE0": 1.01}, "methods_spread_percent_of_r²SCAN's": 10, "methods_agree_on_the_cells'_order": true, "rates": {"about": "log₁₀ of the rate a second of such a move, from each method's mean barrier, with an assumed prefactor of 10¹³ a second, no field, and the film and the charge unchanged. An error of 0.2 eV is 1.5 powers of ten at 400 °C.", "100 °C": {"r²SCAN": -1.3, "r²SCAN+rVV10": -1.0, "PBEsol": -0.1, "HSE06": -1.6, "DD-PBE0": -0.6, "r²SCAN's_slowest_and_fastest_cells": [-3.9, 1.4]}, "400 °C": {"r²SCAN": 5.1, "r²SCAN+rVV10": 5.2, "PBEsol": 5.7, "HSE06": 4.9, "DD-PBE0": 5.4, "r²SCAN's_slowest_and_fastest_cells": [3.6, 6.6]}}, "by_cell": {"cell 1": {"search": "222 pulls and 9 bands met 80 sites and 25 converged saddles, in 10,314 force calls, of which the last 3,668 gained little or nothing.", "barrier_eV": {"r²SCAN": 0.86, "r²SCAN+rVV10": 0.83, "PBEsol": 0.76, "HSE06": 0.91, "DD-PBE0": 0.8}, "r²SCAN": {"lowest_site": {"film's_bonds_changed": {"broken": {"Ge–Se": 3}, "made": {"Ge–Se": 1}}, "neighbours_Å": "Se 2.62, Ge 2.68, Se 2.69, Se 2.73", "guest's_Bader_charge_e": 0.85, "cell's_moment_μB": 0, "film's_strain_energy_eV": 2.15, "atoms_within_3.6_Å_of_the_guest_xyz": "Se 0.65 -1.72 1.87; Ge -0.30 2.65 0.28; Se 2.18 -0.82 -1.35; Se -1.72 -1.21 -1.74; Se -0.11 2.06 2.77; Ge 0.81 -0.08 3.50"}, "highest_top": {"distance_from_the_lowest_site_Å": 8.7, "film's_bonds_changed_since_then": {"broken": {"Ge–Se": 4}, "made": {"Ge–Se": 4}}, "neighbours_Å": "Se 2.51, Se 2.63, Se 2.73, Se 3.05", "guest's_Bader_charge_e": 1.03, "cell's_moment_μB": 0, "film's_strain_energy_eV": 2.18, "atoms_within_3.6_Å_of_the_guest_xyz": "Se 0.24 -2.35 0.85; Se -1.51 1.34 -1.70; Se 2.16 1.67 0.05; Se -2.47 -0.28 1.76; Ge 0.70 2.92 -1.67; Ge 1.32 2.48 2.21"}, "hops": [{"top_eV": 0.81, "neighbours_at_the_top_Å": "Se 2.65, Ge 2.66, Se 2.67, Se 2.94", "next_site_eV": 0.36, "neighbours_there_Å": "Ge 2.68, Se 2.71, Se 2.88, Se 2.99", "guest_moves_Å": 1.4, "film's_largest_move_Å": 2.9, "lesser_sites_passed": 1}, {"top_eV": 0.82, "neighbours_at_the_top_Å": "Ge 2.80, Se 2.80, Se 2.93, Se 2.96", "next_site_eV": 0.12, "neighbours_there_Å": "Se 2.93, Se 3.15, Se 3.17, Se 3.21", "guest_moves_Å": 3.2, "film's_largest_move_Å": 1.7}, {"top_eV": 0.54, "neighbours_at_the_top_Å": "Se 2.88, Se 3.02, Ge 3.05, Se 3.13", "next_site_eV": 0.25, "neighbours_there_Å": "Se 3.05, Se 3.17", "guest_moves_Å": 4.0, "film's_largest_move_Å": 0.4, "lesser_sites_passed": 1}, {"top_eV": 0.86, "neighbours_at_the_top_Å": "Se 2.51, Se 2.63, Se 2.73, Se 3.05", "next_site_eV": 0.22, "neighbours_there_Å": "Se 2.51, Se 2.56, Se 2.66, Se 2.67", "guest_moves_Å": 2.7, "film's_largest_move_Å": 2.2, "lesser_sites_passed": 2}, {"top_eV": 0.66, "neighbours_at_the_top_Å": "Se 2.51, Se 2.56, Se 2.59, Se 2.88", "next_site_eV": 0.65, "neighbours_there_Å": "Se 2.51, Se 2.56, Se 2.61, Se 2.75", "guest_moves_Å": 1.7, "film's_largest_move_Å": 0.7}], "film's_bonds_changed_at_the_end": {"broken": {"Ge–Se": 4, "Ge–Ge": 1}, "made": {"Ge–Se": 5, "Ge–Ge": 1}}, "lasting_change_in_the_film_eV": -0.16}}, "cell 2": {"search": "225 pulls and 17 bands met 88 sites and 18 converged saddles, in 9,946 force calls, of which the last 3,681 gained little or nothing.", "barrier_eV": {"r²SCAN": 1.25, "r²SCAN+rVV10": 1.24, "PBEsol": 1.18, "HSE06": 1.26, "DD-PBE0": 1.23}, "r²SCAN": {"lowest_site": {"film's_bonds_changed": {"broken": {"Ge–Se": 1}}, "neighbours_Å": "Ge 2.66, Se 2.72, Se 2.85, Se 2.95, Ge 2.98, Se 3.09", "guest's_Bader_charge_e": 0.88, "cell's_moment_μB": 0, "film's_strain_energy_eV": 1.49, "atoms_within_3.6_Å_of_the_guest_xyz": "Ge -1.31 1.72 -1.55; Se 1.97 -1.20 1.44; Se -1.40 0.81 2.34; Se 1.52 2.49 0.41; Ge -1.28 -2.65 0.52; Se 1.55 -1.80 -1.97; Ge 1.20 -3.14 0.12"}, "highest_top": {"distance_from_the_lowest_site_Å": 8.5, "film's_bonds_changed_since_then": {"broken": {"Ge–Ge": 2, "Ge–Se": 5}, "made": {"Ge–Ge": 1, "Ge–Se": 6}}, "neighbours_Å": "Se 3.02, Ge 3.03, Se 3.13, Se 3.17", "guest's_Bader_charge_e": 0.64, "cell's_moment_μB": 0, "film's_strain_energy_eV": 0.78, "atoms_within_3.6_Å_of_the_guest_xyz": "Se 0.05 -2.88 -0.92; Ge -2.07 -0.01 2.21; Se -1.50 1.63 -2.21; Se 1.45 2.46 1.38; Se -1.24 -2.36 2.12; Ge 3.27 1.07 0.34"}, "hops": [{"top_eV": 1.24, "neighbours_at_the_top_Å": "Se 2.55, Ge 2.60, Ge 2.92, Se 3.02", "next_site_eV": 0.86, "neighbours_there_Å": "Se 2.65, Ge 2.67, Se 2.70, Se 2.74", "guest_moves_Å": 7.1, "film's_largest_move_Å": 1.6, "lesser_sites_passed": 3}, {"top_eV": 1.2, "neighbours_at_the_top_Å": "Ge 2.70, Se 2.72, Se 2.75, Se 2.78", "next_site_eV": 1.02, "neighbours_there_Å": "Se 2.73, Ge 2.75, Se 2.81, Se 2.85", "guest_moves_Å": 0.4, "film's_largest_move_Å": 1.4}, {"top_eV": 1.25, "neighbours_at_the_top_Å": "Se 3.02, Ge 3.03, Se 3.13, Se 3.17", "next_site_eV": 0.98, "neighbours_there_Å": "Ge 2.78, Se 2.80, Se 2.82, Se 2.96, Ge 2.98", "guest_moves_Å": 4.2, "film's_largest_move_Å": 1.0, "lesser_sites_passed": 2}], "film's_bonds_changed_at_the_end": {"broken": {"Ge–Ge": 2, "Ge–Se": 5}, "made": {"Ge–Ge": 1, "Ge–Se": 5}}, "lasting_change_in_the_film_eV": 0.24}}}, "run_times": ["further relaxations at one charge, in r²SCAN at the searches' cutoff, in our DFT code, 2 runs (105 atoms): 115 to 130 s each on one H100.", "a stretch of the search for hops, in r²SCAN at the searches' cutoff, in our DFT code, 3 runs (105 atoms): 497 to 1,361 s each on one H100.", "single points in r²SCAN, with the search for lower states, in our DFT code, 7 runs (104 to 105 atoms): 355 to 1,242 s each on 8 vCPUs (AMD EPYC 9755).", "single points in r²SCAN, then r²SCAN+rVV10, then PBEsol, with the search for lower states, in our DFT code, 6 runs (105 atoms): 468 to 918 s each on 8 vCPUs (AMD EPYC 9755).", "single points in HSE06, then DD-PBE0, with the search for lower states, in our DFT code, 6 runs (105 atoms): 45 to 49 s each on one H100.", "relaxations of the film with the guest taken out, in r²SCAN at the searches' cutoff, in our DFT code, 2 runs (104 atoms): 1,152 to 1,218 s each on 4 vCPUs (AMD EPYC 9755).", "bands that could complete a lower chain, in r²SCAN at the searches' cutoff, in our DFT code (105 atoms): 42 s on one H100."]}